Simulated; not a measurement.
{"formula": "Tl2MgVCl6", "space_group": "P2_1/c", "property": "electric field gradients and quadrupole couplings", "method": {"name": "r²SCAN+U (U = 1 eV on V)", "program": "dft", "known_error": "In our tests on 74 crystals, none a known magnet or with a U, 83 quadrupole couplings lay typically 10% from the measured ones, but small ones can be far off, and in four salts with nearly degenerate d orbitals Fe's Mössbauer splittings were mostly 1.6 to 3 times too large."}, "notes": ["The gradients are for atoms at rest. Vzz is the tensor's principal value of largest size. A coupling is the size of eQVzz/h, for the isotope's tabulated quadrupole moment Q (Stone, IAEA, INDC(NDS)-0833, 2021). A site's number counts its element's sites in the structure's order.", "Spin–orbit coupling is left out, which can move the gradients at and beside Tl. In our tests it moved some heavy elements' by next to nothing, and Bi's in Bi₂Se₃ by over half.", "We haven't compared a gradient at Tl with measurement, so the known error doesn't cover it.", "The gradients are those of the magnetic state, whose order, uneven filling of the orbitals or slight distortion can give a site a gradient or an asymmetry that the structure's symmetry forbids. Where it makes a site's atoms differ, the largest is given. An NQR line leaves out the hyperfine field of that order, which would split it.", "The remaining notes are on the crystal's structure and ground state.", "In our tests on five chlorides and bromides, the gap in r²SCAN with a U was up to 1.5 eV too narrow.", "r²SCAN+U can choose the wrong magnetic order, or give one to a crystal that really has none."], "structure": {"cell": {"a": 7.025, "b": 7.016, "c": 12.199, "beta": 125.15}, "sites": [["Tl", "4e", 0.2537, 0.0231, 0.7501], ["Mg", "2a", 0, 0, 0], ["V", "2d", 0.5, 0, 0.5], ["Cl", "4e", 0.2099, 0.0009, 0.25], ["Cl", "4e", 0.2428, 0.7231, 0.0201], ["Cl", "4e", 0.297, 0.2228, 0.0202]], "relaxed_in": "r²SCAN+U (U = 1 eV on V)", "starting_structure": "a calculated one from the Alexandria database"}, "values": {"sites": {"Tl": {"Vzz_1e21_V_per_m2": 3.61, "asymmetry": 0.7}, "Mg": {"Vzz_1e21_V_per_m2": 0.066, "asymmetry": 0.38, "isotope": "25Mg", "quadrupole_coupling_size_MHz": 0.315, "highest_NQR_line_MHz": 0.092}, "V": {"Vzz_1e21_V_per_m2": 0.083, "asymmetry": 0.31, "isotope": "51V", "quadrupole_coupling_size_MHz": 0.104, "highest_NQR_line_MHz": 0.022}, "Cl1": {"Vzz_1e21_V_per_m2": 8.44, "asymmetry": 0.06, "Vzz_axis": "along its bonds to Mg and V", "isotope": "35Cl", "quadrupole_coupling_size_MHz": 16.7, "highest_NQR_line_MHz": 8.34}, "Cl2": {"Vzz_1e21_V_per_m2": 8.43, "asymmetry": 0.02, "Vzz_axis": "along its bonds to Mg and V", "isotope": "35Cl", "quadrupole_coupling_size_MHz": 16.7, "highest_NQR_line_MHz": 8.33}, "Cl3": {"Vzz_1e21_V_per_m2": 8.44, "asymmetry": 0.02, "Vzz_axis": "along its bonds to Mg and V", "isotope": "35Cl", "quadrupole_coupling_size_MHz": 16.7, "highest_NQR_line_MHz": 8.33}}}, "ground_state": {"method": "r²SCAN+U", "program": "dft", "energy_above_hull_meV_per_atom": 21, "magnetic_order": "antiferromagnetic"}, "notes_on_the_results": {"notes": ["By Löwdin's projections, Cl1's p orbital along the axis of Vzz holds 1.82 electrons, and the two across it 1.89 each on average; Cl2's p orbital along the axis of Vzz holds 1.82 electrons, and the two across it 1.89 each on average; Cl3's p orbital along the axis of Vzz holds 1.82 electrons, and the two across it 1.89 each on average. These counts move charge from anions to cations, so they compare only between sites with like neighbours, and to about 0.03 electron. In our tests an imbalance of under 0.2 electron followed the gradient poorly.", "The remaining notes are on the crystal's structure and ground state.", "The spins lie 7.0 Å or more apart and hardly couple, so they would be paramagnetic at all but the lowest temperatures."]}, "run_times": {"this_property": ["r²SCAN+U single point with electric field gradients (20 atoms, 90 k-points, spin-polarised): 1.7 min on 16 vCPUs (Intel Xeon).", "r²SCAN+U single point (20 atoms, 90 k-points, spin-polarised): 51 s on 16 vCPUs (Intel Xeon).", "Together these used 40 vCPU-minutes."]}}